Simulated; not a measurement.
{"formula": "MnMoO4", "space_group": "Cmcm", "property": "electric field gradients and quadrupole couplings", "method": {"name": "r²SCAN+U (U = 1.7 eV on Mn and 2.7 eV on Mo)", "program": "dft", "known_error": "In our tests on 74 crystals, none a known magnet or with a U, 83 quadrupole couplings lay typically 10% from the measured ones, but small ones can be far off, and in four salts with nearly degenerate d orbitals Fe's Mössbauer splittings were mostly 1.6 to 3 times too large."}, "notes": ["The gradients are for atoms at rest. Vzz is the tensor's principal value of largest size. A coupling is the size of eQVzz/h, for the isotope's tabulated quadrupole moment Q (Stone, IAEA, INDC(NDS)-0833, 2021). A site's number counts its element's sites in the structure's order.", "The gradients are those of the magnetic state, whose order, uneven filling of the orbitals or slight distortion can give a site a gradient or an asymmetry that the structure's symmetry forbids. Where it makes a site's atoms differ, the largest is given. An NQR line leaves out the hyperfine field of that order, which would split it.", "The remaining notes are on the crystal's structure and ground state.", "In our tests on oxides of divalent Mn or Ni, the gap in r²SCAN with a U was mostly too narrow, by up to 1.8 eV.", "r²SCAN+U can choose the wrong magnetic order, or give one to a crystal that really has none."], "caution": "Some of these results are doubtful; see the notes after them.", "structure": {"cell": {"a": 5.853, "b": 8.766, "c": 6.599}, "sites": [["Mn", "4a", 0, 0, 0], ["Mo", "4c", 0, 0.3559, 0.25], ["O", "8f", 0, 0.2392, 0.0362], ["O", "8g", 0.2466, 0.9733, 0.25]], "relaxed_in": "r²SCAN+U (U = 1.7 eV on Mn and 2.7 eV on Mo)", "starting_structure": "a calculated one from the Open Quantum Materials Database"}, "values": {"sites": {"Mn": {"Vzz_1e21_V_per_m2": -2.54, "asymmetry": 0.8, "Vzz_axis": "towards a neighbouring O", "isotope": "55Mn", "quadrupole_coupling_size_MHz": 20.3, "highest_NQR_line_MHz": 5.54}, "Mo": {"Vzz_1e21_V_per_m2": 3.25, "asymmetry": 0.5, "isotope": "95Mo", "quadrupole_coupling_size_MHz": 1.73, "highest_NQR_line_MHz": 0.496}, "O1": {"Vzz_1e21_V_per_m2": 2.3, "asymmetry": 0.3, "isotope": "17O", "quadrupole_coupling_size_MHz": 1.42, "highest_NQR_line_MHz": 0.419}, "O2": {"Vzz_1e21_V_per_m2": -3.05, "asymmetry": 0.93, "isotope": "17O", "quadrupole_coupling_size_MHz": 1.89, "highest_NQR_line_MHz": 0.504}}}, "ground_state": {"method": "r²SCAN+U", "program": "dft", "energy_above_hull_meV_per_atom": 20, "magnetic_order": "antiferromagnetic"}, "notes_on_the_results": {"notes": ["By Löwdin's projections, Mn's d orbitals hold 5.18 electrons, and dxy + dx²−y² − (dxz + dyz)/2 − dz² is −0.01, with z along the axis of Vzz. These counts move charge from anions to cations, so they compare only between sites with like neighbours, and to about 0.03 electron. A positive imbalance makes Vzz more positive, but uneven p orbitals, which aren't counted, often outweigh it.", "Where the asymmetry is near 1, Vzz's sign and axis say little.", "The remaining notes are on the crystal's structure and ground state.", "The crystal lies 20 meV per atom above another structure of this formula, one from the Materials Project in space group P2/c."]}, "run_times": {"this_property": ["r²SCAN+U single point with electric field gradients (24 atoms, 120 k-points, spin-polarised): 30 s on 16 vCPUs (Intel Xeon).", "r²SCAN+U single point (24 atoms, 120 k-points, spin-polarised): 38 s on 16 vCPUs (AMD EPYC).", "Together these used 18 vCPU-minutes."]}}